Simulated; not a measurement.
{"formula": "C8H9BF5NS", "space_group": "P-1", "property": "Bader charges", "method": {"name": "r²SCAN+rVV10, with Bader's analysis of the density", "program": "our DFT code", "known_error": "In our tests on over 100 crystals, our DFT code's and VASP's mean charges of an element differed by 0.01 e in the median, and by about 0.3 e at most, in perchlorates, where our DFT code's match a calculation with all the electrons."}, "notes": ["Sites are numbered by element in the order of the structure's list, and are given only where an element's atoms differ by 0.05 e or more.", "A Bader charge is not an oxidation state: in a salt it's usually smaller, and in an alloy it also counts how the atoms share the space.", "Our own script averages the atoms' charges, and gives any maximum of the density on a bond between two like atoms of a non-metal or metalloid to those atoms.", "The remaining notes are on the crystal's structure and ground state.", "In a crystal of molecules, the gap in r²SCAN+rVV10 was typically 35 to 45% narrower than by G₀W₀ in our tests."], "structure": {"cell": {"a": 5.547, "b": 9.855, "c": 9.89, "alpha": 110.79, "beta": 100.8, "gamma": 94.05}, "sites": [["C", "2i", 0.0001, 0.1779, 0.255], ["C", "2i", 0.0187, 0.2748, 0.021], ["C", "2i", 0.1544, 0.6821, 0.8935], ["C", "2i", 0.1616, 0.7306, 0.7787], ["C", "2i", 0.1672, 0.1339, 0.1645], ["C", "2i", 0.178, 0.1808, 0.0488], ["C", "2i", 0.346, 0.5841, 0.332], ["C", "2i", 0.4495, 0.8321, 0.342], ["H", "2i", 0.1556, 0.2999, 0.6778], ["H", "2i", 0.1528, 0.6004, 0.3113], ["H", "2i", 0.1807, 0.4, 0.5329], ["H", "2i", 0.2609, 0.856, 0.3425], ["H", "2i", 0.3724, 0.5136, 0.3952], ["H", "2i", 0.4028, 0.5349, 0.2277], ["H", "2i", 0.4176, 0.0677, 0.6014], ["H", "2i", 0.4591, 0.7698, 0.5181], ["H", "2i", 0.5282, 0.2186, 0.7714], ["B", "2i", 0.2076, 0.293, 0.563], ["N", "2i", 0.494, 0.2718, 0.5825], ["S", "2i", -0.0034, 0.1251, 0.4072], ["F", "2i", 0.0317, 0.3238, 0.9132], ["F", "2i", 0.3125, 0.5952, 0.9237], ["F", "2i", 0.3309, 0.6859, 0.6988], ["F", "2i", 0.328, 0.0457, 0.1889], ["F", "2i", 0.3413, 0.1366, 0.9649]], "relaxed_in": "r²SCAN+rVV10", "starting_structure": "a measured one from the Crystallography Open Database"}, "values": {"mean_charges_e": {"C": 0.45, "H": -0.05, "B": 1.92, "N": -1.27, "S": -0.41, "F": -0.67}, "charges_of_unlike_sites_e": {"C1": -0.04, "C2": 0.64, "C3": 0.64, "C4": 0.6, "C5": 0.59, "C6": 0.63, "C7": 0.26, "C8": 0.27, "H1": -0.63, "H2": 0.07, "H3": -0.63, "H4": 0.07, "H5": 0.05, "H6": 0.06, "H7": 0.06, "H8": 0.43, "H9": 0.06}, "mean_basin_volumes_Å3": {"C": 8.5, "H": 6.7, "B": 2.9, "N": 9.8, "S": 26.8, "F": 15.3}}, "ground_state": {"method": "r²SCAN+rVV10", "program": "our DFT code", "energy_above_hull_meV_per_atom": 458, "magnetic_order": "none"}, "notes_on_the_results": {"notes": ["The remaining notes are on the crystal's structure and ground state.", "Its volume ends 7% smaller than in the measured structure from which it began. The calculation leaves out thermal and zero-point expansion."]}, "run_times": {"this_property": ["Our DFT code, r²SCAN+rVV10 single point with Bader charges (50 atoms, 96 k-points): 35 s on 16 vCPUs (AMD EPYC)."]}}